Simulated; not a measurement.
{"material": "Sb(0001) on TiSi(001) (FeB structure)", "family": "metal films on silicides and a germanide", "design": {"metal": "Sb(0001)", "substrate": "TiSi(001)"}, "interface": "Sb(0001) on TiSi(001) (FeB structure)", "metal_structure": "α-arsenic", "model": "A clean film on a clean face, at 0 K. It is strained to a common cell with at least six of its atoms to a layer, and never to a smaller one or a multiple of that, even where the two lattices match, so it usually meets the face at many different sites. The work of adhesion is the work to part them, or twice the metal's surface energy if that is less. The contact angle follows from it by the Young–Dupré equation.", "method": "r²SCAN+rVV10 with PAW at 450 eV, in the DFT code. The learned potential PET-MAD searched for the face's reconstruction and the film's placing, and DFT relaxed the lowest that it found, with the ceramic's lower half held and the film's outer layers rigid. There is no dipole correction. Each material's crystal and surface energy, and an insulator's band edges, were calculated once beforehand, and aren't among this design's timed runs.", "check_against_measurements": {"summary": "No measurement of wetting was found for these crystals, so the values are unchecked. On insulating oxides and halides, the same method's changes were 0.73 J/m² off, against 0.84 for predicting none.", "properties": {}}, "warnings": ["To fit the cell, the film is strained by over 7% in one direction, far more than a thick film would hold. The work to part is that strained film's, while the metal's surface energy, which sets the contact angle and caps the work of adhesion, is the unstrained one."], "work_of_adhesion_J_per_m2": 0.6, "work_to_part_J_per_m2": 0.94, "work_to_part_before_sides_relax_J_per_m2": 1.15, "work_to_part_by_PET_MAD_J_per_m2": 0.7, "given_back_as_sides_relax_J_per_m2": {"film": 0.14, "ceramic": 0.07}, "contact_angle_degrees": 0, "metal_surface_energy_J_per_m2": 0.3, "ceramic_surface_energy_mean_of_both_faces_J_per_m2": 2.23, "first_layer_above_highest_ceramic_atom_angstrom": 2.28, "first_layer_to_nearest_ceramic_atom": {"Sb–Ti": {"least_angstrom": 2.76, "mean_angstrom": 3.03, "film_atoms": 9, "film_atoms_near_the_least": 7, "near_means_within_angstrom": 0.35}, "Sb–Si": {"least_angstrom": 2.66, "mean_angstrom": 3.11, "film_atoms": 9, "film_atoms_near_the_least": 5, "near_means_within_angstrom": 0.35}}, "in_the_top_angstrom_of_a_cell_of_the_bare_face": "2 Si and 1 Ti", "area_angstrom2": 141.3, "film_principal_strains": [0.0467, -0.0755], "angle_as_laid_between_film_shortest_in_plane_bond_and_face_shortest_repeat_degrees": 19.7, "k_mesh": [3, 2, 1], "crystals": ["TiSi is indexed in Pnma, with a = 6.490 Å, b = 3.627 Å, c = 4.982 Å, as DFT relaxed it. It started from the Materials Project's entry mp-7092, which PET-MAD relaxed first.", "Sb is indexed in R-3m, with a = 4.328 Å, c = 11.344 Å, as DFT relaxed it. It started from the Crystallography Open Database's entry 9009655, which PET-MAD relaxed first."], "structure_relaxed_by_PET_MAD": {"cell_angstrom": [[0.0, -10.882, 0.0], [12.981, -3.627, 0.0], [0.0, 0.0, 31.263]], "elements": ["Ti", "Ti", "Ti", "Ti", "Ti", "Ti", "Si", "Si", "Si", "Si", "Si", "Si", "Si", "Si", "Si", "Si", "Si", "Si", "Ti", "Ti", "Ti", "Ti", "Ti", "Ti", "Ti", "Ti", "Ti", "Ti", "Ti", "Ti", "Si", "Si", "Si", "Si", "Si", "Si", "Si", "Si", "Si", "Si", "Si", "Si", "Ti", "Ti", "Ti", "Ti", "Ti", "Ti", "Ti", "Ti", "Ti", "Ti", "Ti", "Ti", "Si", "Si", "Si", "Si", "Si", "Si", "Si", "Si", "Si", "Si", "Si", "Si", "Ti", "Ti", "Ti", "Ti", "Ti", "Ti", "Ti", "Ti", "Ti", "Ti", "Ti", "Ti", "Si", "Si", "Si", "Si", "Si", "Si", "Si", "Si", "Si", "Si", "Si", "Si", "Ti", "Ti", "Ti", "Ti", "Ti", "Ti", "Sb", "Sb", "Sb", "Sb", "Sb", "Sb", "Sb", "Sb", "Sb", "Sb", "Sb", "Sb", "Sb", "Sb", "Sb", "Sb", "Sb", "Sb", "Sb", "Sb", "Sb", "Sb", "Sb", "Sb", "Sb", "Sb", "Sb", "Sb", "Sb", "Sb", "Sb", "Sb", "Sb", "Sb", "Sb", "Sb", "Sb", "Sb", "Sb", "Sb", "Sb", "Sb", "Sb", "Sb", "Sb", "Sb", "Sb", "Sb", "Sb", "Sb", "Sb", "Sb", "Sb", "Sb"], "positions_angstrom": [[1.358, -9.974, 5.613], [1.358, -6.347, 5.613], [7.848, -9.974, 5.613], [1.358, -2.719, 5.613], [7.848, -6.347, 5.613], [7.848, -2.719, 5.613], [3.041, -8.161, 5.5], [3.041, -4.533, 5.5], [9.532, -8.161, 5.5], [3.041, -0.906, 5.5], [9.532, -4.533, 5.5], [9.532, -11.788, 5.5], [6.218, -8.161, 6.439], [6.218, -4.533, 6.439], [12.708, -8.161, 6.439], [6.218, -11.788, 6.439], [12.708, -4.533, 6.439], [12.708, -11.788, 6.439], [4.352, -9.974, 6.701], [4.352, -6.347, 6.701], [10.842, -9.974, 6.701], [4.352, -2.72, 6.701], [10.842, -6.347, 6.701], [10.842, -13.602, 6.701], [2.085, -8.161, 7.97], [2.085, -4.534, 7.97], [8.576, -8.161, 7.97], [2.085, -0.906, 7.97], [8.576, -4.534, 7.97], [8.576, -11.789, 7.97], [0.266, -9.975, 8.013], [0.266, -6.348, 8.013], [6.757, -9.975, 8.013], [0.266, -2.72, 8.013], [6.757, -6.348, 8.013], [6.757, -2.72, 8.013], [3.531, -9.975, 9.078], [3.531, -6.348, 9.078], [10.022, -9.975, 9.078], [3.531, -2.72, 9.078], [10.022, -6.348, 9.078], [10.022, -13.603, 9.078], [5.349, -8.162, 9.159], [5.349, -4.534, 9.159], [11.84, -8.162, 9.159], [5.349, -11.789, 9.159], [11.84, -4.534, 9.159], [11.84, -11.789, 9.159], [1.139, -9.971, 10.469], [1.146, -6.351, 10.452], [7.646, -9.976, 10.451], [1.144, -2.716, 10.459], [7.637, -6.348, 10.447], [7.641, -2.725, 10.457], [2.958, -8.164, 10.519], [2.959, -4.533, 10.511], [9.456, -8.157, 10.509], [2.947, -0.906, 10.554], [9.454, -4.534, 10.527], [9.46, -11.789, 10.515], [6.218, -8.168, 11.582], [6.216, -4.531, 11.612], [12.714, -8.161, 11.588], [6.228, -11.792, 11.595], [12.712, -4.532, 11.632], [12.702, -11.78, 11.618], [4.415, -9.984, 11.623], [4.409, -6.35, 11.623], [10.898, -9.96, 11.651], [4.419, -2.726, 11.622], [10.907, -6.348, 11.645], [10.911, -13.604, 11.646], [2.137, -8.154, 12.928], [2.148, -4.538, 12.905], [8.64, -8.152, 12.904], [2.129, -0.884, 13.047], [8.605, -4.574, 12.941], [8.625, -11.77, 12.9], [0.298, -9.96, 13.142], [0.321, -6.34, 13.104], [6.825, -9.963, 13.126], [0.328, -2.728, 13.106], [6.793, -6.369, 13.072], [6.829, -2.721, 13.132], [3.532, -9.93, 14.089], [3.475, -6.363, 14.089], [9.938, -9.978, 14.156], [3.51, -2.712, 14.054], [9.934, -6.353, 14.084], [9.884, -13.622, 14.019], [5.228, -8.138, 14.041], [5.265, -4.557, 14.12], [11.723, -8.17, 14.05], [5.266, -11.782, 14.036], [11.721, -4.561, 14.139], [11.715, -11.783, 14.134], [3.656, -15.236, 16.47], [2.089, -11.392, 16.165], [0.476, -18.149, 16.249], [7.421, -16.16, 16.21], [6.233, -12.226, 16.618], [4.879, -19.144, 16.773], [11.817, -17.505, 16.391], [10.811, -13.407, 16.53], [9.108, -20.376, 16.717], [3.841, -12.836, 18.078], [2.314, -19.891, 17.85], [1.088, -15.718, 17.634], [8.211, -13.943, 17.866], [6.687, -20.833, 18.291], [5.394, -16.782, 18.291], [12.682, -15.229, 17.978], [11.197, -21.85, 18.206], [9.386, -17.814, 17.897], [2.774, -17.098, 20.472], [1.332, -13.067, 20.472], [-0.11, -9.037, 20.472], [7.101, -18.307, 20.472], [5.659, -14.276, 20.472], [4.217, -10.246, 20.472], [11.428, -19.516, 20.472], [9.986, -15.486, 20.472], [8.544, -11.455, 20.472], [3.255, -14.814, 21.982], [1.813, -10.783, 21.982], [0.371, -17.635, 21.982], [7.582, -16.023, 21.982], [6.14, -11.992, 21.982], [4.698, -18.844, 21.982], [11.909, -17.232, 21.982], [10.467, -13.202, 21.982], [9.024, -20.053, 21.982], [3.736, -12.53, 24.253], [2.294, -19.382, 24.253], [0.851, -15.351, 24.253], [8.063, -13.739, 24.253], [6.621, -20.591, 24.253], [5.178, -16.56, 24.253], [12.39, -14.948, 24.253], [10.948, -21.8, 24.253], [9.505, -17.77, 24.253], [2.774, -17.098, 25.763], [1.332, -13.067, 25.763], [-0.11, -9.037, 25.763], [7.101, -18.307, 25.763], [5.659, -14.276, 25.763], [4.217, -10.246, 25.763], [11.428, -19.516, 25.763], [9.986, -15.486, 25.763], [8.544, -11.455, 25.763]]}, "structure_relaxed_by_DFT": {"cell_angstrom": [[0.0, -10.882, 0.0], [12.981, -3.627, 0.0], [0.0, 0.0, 31.263]], "elements": ["Ti", "Ti", "Ti", "Ti", "Ti", "Ti", "Si", "Si", "Si", "Si", "Si", "Si", "Si", "Si", "Si", "Si", "Si", "Si", "Ti", "Ti", "Ti", "Ti", "Ti", "Ti", "Ti", "Ti", "Ti", "Ti", "Ti", "Ti", "Si", "Si", "Si", "Si", "Si", "Si", "Si", "Si", "Si", "Si", "Si", "Si", "Ti", "Ti", "Ti", "Ti", "Ti", "Ti", "Ti", "Ti", "Ti", "Ti", "Ti", "Ti", "Si", "Si", "Si", "Si", "Si", "Si", "Si", "Si", "Si", "Si", "Si", "Si", "Ti", "Ti", "Ti", "Ti", "Ti", "Ti", "Ti", "Ti", "Ti", "Ti", "Ti", "Ti", "Si", "Si", "Si", "Si", "Si", "Si", "Si", "Si", "Si", "Si", "Si", "Si", "Ti", "Ti", "Ti", "Ti", "Ti", "Ti", "Sb", "Sb", "Sb", "Sb", "Sb", "Sb", "Sb", "Sb", "Sb", "Sb", "Sb", "Sb", "Sb", "Sb", "Sb", "Sb", "Sb", "Sb", "Sb", "Sb", "Sb", "Sb", "Sb", "Sb", "Sb", "Sb", "Sb", "Sb", "Sb", "Sb", "Sb", "Sb", "Sb", "Sb", "Sb", "Sb", "Sb", "Sb", "Sb", "Sb", "Sb", "Sb", "Sb", "Sb", "Sb", "Sb", "Sb", "Sb", "Sb", "Sb", "Sb", "Sb", "Sb", "Sb"], "positions_angstrom": [[1.358, -9.974, 5.613], [1.358, -6.347, 5.613], [7.848, -9.974, 5.613], [1.358, -2.719, 5.613], [7.848, -6.347, 5.613], [7.848, -2.719, 5.613], [3.041, -8.161, 5.5], [3.041, -4.533, 5.5], [9.532, -8.161, 5.5], [3.041, -0.906, 5.5], [9.532, -4.533, 5.5], [9.532, -11.788, 5.5], [6.218, -8.161, 6.439], [6.218, -4.533, 6.439], [12.708, -8.161, 6.439], [6.218, -11.788, 6.439], [12.708, -4.533, 6.439], [12.708, -11.788, 6.439], [4.352, -9.974, 6.701], [4.352, -6.347, 6.701], [10.842, -9.974, 6.701], [4.352, -2.72, 6.701], [10.842, -6.347, 6.701], [10.842, -13.602, 6.701], [2.085, -8.161, 7.97], [2.085, -4.534, 7.97], [8.576, -8.161, 7.97], [2.085, -0.906, 7.97], [8.576, -4.534, 7.97], [8.576, -11.789, 7.97], [0.266, -9.975, 8.013], [0.266, -6.348, 8.013], [6.757, -9.975, 8.013], [0.266, -2.72, 8.013], [6.757, -6.348, 8.013], [6.757, -2.72, 8.013], [3.531, -9.975, 9.078], [3.531, -6.348, 9.078], [10.022, -9.975, 9.078], [3.531, -2.72, 9.078], [10.022, -6.348, 9.078], [10.022, -13.603, 9.078], [5.349, -8.162, 9.159], [5.349, -4.534, 9.159], [11.84, -8.162, 9.159], [5.349, -11.789, 9.159], [11.84, -4.534, 9.159], [11.84, -11.789, 9.159], [1.133, -9.966, 10.484], [1.139, -6.346, 10.468], [7.643, -9.969, 10.475], [1.135, -2.712, 10.474], [7.638, -6.346, 10.47], [7.637, -2.721, 10.479], [2.961, -8.16, 10.519], [2.964, -4.532, 10.513], [9.466, -8.154, 10.514], [2.95, -0.904, 10.567], [9.464, -4.531, 10.528], [9.466, -11.789, 10.514], [6.213, -8.162, 11.579], [6.209, -4.535, 11.61], [12.701, -8.148, 11.582], [6.223, -11.784, 11.593], [12.707, -4.522, 11.643], [12.701, -11.779, 11.617], [4.405, -9.97, 11.629], [4.393, -6.349, 11.635], [10.889, -9.964, 11.639], [4.412, -2.719, 11.617], [10.894, -6.337, 11.672], [10.899, -13.596, 11.66], [2.134, -8.139, 12.908], [2.123, -4.523, 12.887], [8.629, -8.161, 12.88], [2.115, -0.898, 13.048], [8.594, -4.552, 12.912], [8.611, -11.747, 12.877], [0.274, -9.949, 13.156], [0.281, -6.324, 13.113], [6.776, -9.956, 13.165], [0.274, -2.723, 13.136], [6.773, -6.37, 13.124], [6.783, -2.716, 13.161], [3.5, -9.928, 14.079], [3.432, -6.349, 14.099], [9.944, -9.967, 14.127], [3.494, -2.734, 14.038], [9.889, -6.341, 14.094], [9.849, -13.578, 14.006], [5.175, -8.137, 14.034], [5.212, -4.561, 14.099], [11.693, -8.172, 14.04], [5.204, -11.79, 14.035], [11.668, -4.51, 14.161], [11.698, -11.76, 14.127], [3.759, -15.282, 16.5], [2.068, -11.426, 16.116], [0.461, -18.145, 16.25], [7.338, -16.239, 16.246], [6.278, -12.2, 16.589], [4.845, -19.158, 16.771], [11.719, -17.517, 16.361], [10.783, -13.503, 16.497], [9.085, -20.399, 16.67], [3.892, -12.846, 18.037], [2.31, -19.943, 17.836], [1.18, -15.72, 17.564], [8.158, -13.997, 17.849], [6.676, -20.818, 18.287], [5.341, -16.846, 18.371], [12.719, -15.334, 17.922], [11.191, -21.911, 18.141], [9.337, -17.854, 17.924], [2.772, -17.104, 20.406], [1.329, -13.073, 20.406], [-0.113, -9.043, 20.406], [7.099, -18.313, 20.406], [5.656, -14.282, 20.406], [4.214, -10.252, 20.406], [11.426, -19.522, 20.406], [9.983, -15.491, 20.406], [8.541, -11.461, 20.406], [3.253, -14.82, 21.916], [1.81, -10.789, 21.916], [0.368, -17.641, 21.916], [7.58, -16.029, 21.916], [6.137, -11.998, 21.916], [4.695, -18.85, 21.916], [11.906, -17.238, 21.916], [10.464, -13.207, 21.916], [9.022, -20.059, 21.916], [3.733, -12.536, 24.187], [2.291, -19.387, 24.187], [0.849, -15.357, 24.187], [8.06, -13.745, 24.187], [6.618, -20.597, 24.187], [5.176, -16.566, 24.187], [12.387, -14.954, 24.187], [10.945, -21.806, 24.187], [9.503, -17.775, 24.187], [2.772, -17.104, 25.698], [1.329, -13.073, 25.698], [-0.113, -9.043, 25.698], [7.099, -18.313, 25.698], [5.656, -14.282, 25.698], [4.214, -10.252, 25.698], [11.426, -19.522, 25.698], [9.983, -15.491, 25.698], [8.541, -11.461, 25.698]]}, "work_of_adhesion_is_capped": "The calculated work to part is larger than the metal's own work of cohesion, so the work of adhesion is the latter. The work to part is the interface's, and a margin of under about 0.1 J/m² doesn't settle which would break first.", "run_times": ["search of a film's placings with PET-MAD (150 atoms): 177 s on 16 vCPUs (AMD EPYC).", "r²SCAN+rVV10 relaxation of a slab, 5 runs (54 to 150 atoms): 38 to 233 s each on 16 vCPUs (AMD EPYC, Intel Xeon)."]}